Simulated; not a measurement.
{"formula": "RbLiPuTe3", "space_group": "Cmcm", "property": "orbital make-up of the electronic states", "method": {"name": "r²SCAN+rVV10, with Löwdin's projections of the states", "program": "our DFT code", "known_error": "In our tests on 61 crystals, our DFT code and VASP agreed within 0.05 eV on a centre and 1 point on a share nine times in ten, but another choice of orbitals often changes a share by 10 to 60% of itself, and typically moves a centre by 0.1 eV, or by 0.3 for an early metal's d and 0.7 for a metal's p."}, "notes": ["Our DFT code projects the states on free atoms' orbitals, made orthogonal by Löwdin's method, and our own script averages over energy, so counts and shares are approximate.", "A shell's centre is the mean energy of the middle 80% of its filled states, over all its element's atoms, and its marks are the means around their 10% and 90% points. Its count includes its share of the bonds, so a formally empty shell has one too.", "Energies are from the valence-band top, and states are counted down to −12 eV, or −17 for Rb 4p, Pu 6d, Te 5s and Te 5p. A shell may have gaps between its marks, so its centre is a mean and needn't be a level. Weight in a distant band can pull a mark far out, and the centre too.", "In reality the 5f states of Pu are much changed by spin–orbit coupling and by correlation, which are left out, so their figures are only a rough guide.", "The shares of the highest filled and the lowest empty state are means over any states that are degenerate with them. Those within 0.3 eV can differ, since a flatter band nearby can outweigh that state.", "The rest of the states lies in shells that aren't named, such as most elements' outer s, or in no orbital, as between the atoms. Most metals' empty p shells aren't projected on, so their neighbours' counts and shares take in part of that weight.", "The d shell of Pu is wide enough to take in part of the neighbours' states, so its weight in the filled states can be too high.", "These states are calculated without spin–orbit coupling, which would split Rb 4p and Te 5p, and could mix or swap the make-up of the band edges.", "The remaining notes are on the crystal's structure and ground state.", "A partly filled 5f shell has several states in r²SCAN, and a calculation can end in one that is up to 0.1 eV per atom above the lowest, with another gap and another ranking of the magnetic orders.", "The ground state's band edges weren't searched for again with spin–orbit coupling, so its gap with that may be too wide. The ground state's two gaps alone don't show whether spin–orbit coupling has inverted the bands.", "r²SCAN+rVV10 can choose the wrong magnetic order, or give one to a crystal that really has none."], "caution": "The crystal's structure or ground state is in some doubt; see the notes after the results.", "structure": {"cell": {"a": 4.554, "b": 15.359, "c": 11.657}, "sites": [["Rb", "4c", 0, 0.2539, 0.25], ["Li", "4c", 0, 0.5385, 0.25], ["Pu", "4a", 0, 0, 0], ["Te", "4c", 0, 0.9392, 0.25], ["Te", "8f", 0, 0.3713, 0.5478]], "relaxed_in": "r²SCAN+rVV10", "starting_structure": "a calculated one from the Open Quantum Materials Database"}, "values": {"filled_shells": {"Rb 4p": {"electrons_per_atom": 6.0, "centre_eV": -10.8, "lower_mark_eV": -11.0, "upper_mark_eV": -10.4}, "Pu 6d": {"electrons_per_atom": 2.5, "centre_eV": null, "lower_mark_eV": null, "upper_mark_eV": -1.0}, "Pu 5f": {"electrons_per_atom": 5.2, "centre_eV": -1.36, "lower_mark_eV": -2.0, "upper_mark_eV": -0.4}, "Te 5s": {"electrons_per_atom": 1.7, "centre_eV": -9.88, "lower_mark_eV": -10.5, "upper_mark_eV": -8.9}, "Te 5p": {"electrons_per_atom": 4.6, "centre_eV": -1.44, "lower_mark_eV": -2.6, "upper_mark_eV": -0.5}}, "shares_within_0.3_eV_of_the_valence_band_top_percent": {"Te 5p": 54, "Pu 5f": 41, "Pu 6d": 2, "the rest": 2}, "shares_within_0.3_eV_of_the_conduction_band_bottom_percent": {"Pu 5f": 84, "Te 5p": 13, "Pu 6d": 2, "the rest": 1}, "shares_of_the_highest_filled_state_percent": {"Pu 5f": 77, "Te 5p": 22, "the rest": 1}, "shares_of_the_lowest_empty_state_percent": {"Pu 5f": 93, "Te 5p": 4, "Pu 6d": 2, "the rest": 1}}, "ground_state": {"method": "r²SCAN+rVV10", "program": "our DFT code", "energy_above_hull_meV_per_atom": 49, "magnetic_order": "antiferromagnetic"}, "repeats": [{"of": "the analysis of the shells", "report": ["Where the record gives no value, any figure that this repeat has for it isn't a value either.", "Our own script projected VASP's r²SCAN+rVV10 states of our DFT code's structure on free atoms' orbitals, made orthogonal by Löwdin's method, so counts and shares are approximate.", "Filled states per atom, of the shells that this analysis covers, with their centre, and in brackets their mean energies around the 10% and the 90% mark: Rb 4p, 6.0 electrons at −10.85 eV (−11.00 to −10.42); Pu 6d, 2.5 electrons at −3.06 eV (−9.94 to −1.02); Pu 5f, 5.1 electrons at −1.38 eV (−2.00 to −0.42); Te 5s, 1.7 electrons at −9.91 eV (−10.56 to −8.93); Te 5p, 4.6 electrons at −1.47 eV (−2.68 to −0.48).", "Energies are from the valence-band top, and states are counted down to −12 eV, or −17 for Rb 4p, Pu 6d, Te 5s and Te 5p. A shell may have gaps between its marks, and a little weight in a distant band can pull either one far out. The d shell of Pu is wide enough to take in part of its neighbours' states, so its count can be too high.", "The highest energy at which Rb 4p holds most of the states is −10.70 eV, with no empty range between that and the next filled states.", "In reality the 5f states of Pu are much changed by spin–orbit coupling and by correlation, which are left out, so their figures are only a rough guide."]}, {"of": "the analysis of the band edges", "report": ["Where the record gives no value, any figure that this repeat has for it isn't a value either.", "Our own script projected VASP's r²SCAN+rVV10 states of our DFT code's structure on free atoms' orbitals, made orthogonal by Löwdin's method, so counts and shares are approximate.", "States within 0.3 eV of the valence-band top: 50% Te 5p, 46% Pu 5f and 2% Pu 6d. The highest filled state itself is 76% Pu 5f and 23% Te 5p.", "States within 0.3 eV of the conduction-band bottom: 84% Pu 5f, 12% Te 5p and 2% Pu 6d. The lowest empty state itself is 92% Pu 5f, 6% Te 5p and 1% Pu 6d.", "The analysis covers only Pu 6d, Pu 5f, Te 5s and Te 5p, so any other shell, such as the s of Rb, Li and Pu, counts among the other orbitals, however large its part.", "In reality the 5f states of Pu are much changed by spin–orbit coupling and by correlation, which are left out, so their figures are only a rough guide."]}], "notes_on_the_results": {"notes": ["Part of Pu 6d lies far down, among the s bands, which pull its lower mark down to −9.9 eV, and can pull its centre too, which comes out at −3.09 eV, so neither is given as a value.", "The highest energy at which Rb 4p holds most of the states is −10.68 eV, with no empty range between that and the next filled states.", "The remaining notes are on the crystal's structure and ground state.", "The ground state's moments on plutonium are the spins alone, without the orbital moments that spin–orbit coupling brings. The real moments on plutonium, and their order, may be quite different, or they may vanish.", "In r²SCAN+rVV10, a gap as narrow as this crystal's is often half the real one, or less."]}, "run_times": {"this_property": ["Our DFT code, r²SCAN+rVV10 single point with density of states (24 atoms, 63 k-points, 240-point k-mesh for the density of states, spin-polarised): 5.2 min on 16 vCPUs (Intel Xeon)."]}}